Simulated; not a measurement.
{"formula": "CmCoH4", "space_group": "Cmcm", "property": "relaxed structure and formation energy", "method": {"name": "r²SCAN", "program": "dft", "known_error": "On compounds of Pa to Cm in our tests, with or without rVV10, it missed over 50 measured formation enthalpies by 0.07 to 0.08 eV per atom and 147 volumes by 2.2% on average."}, "notes": ["DFT took every step of the relaxation. No distortion of lower symmetry was looked for, except any that an order of spins or orbitals brings, so the crystal may be unstable against one.", "The values with spin–orbit coupling rest on a further run, with no atom moved and the spins started along c. All the others leave it out. With Pa to Cm we haven't tested the coupling's effect on the formation energy against measurement, and it can differ much between functionals and between programs.", "The hull is built from a list of measured and predicted phases of these elements, in the same method. Most of those were relaxed by a learned potential and then loosely by DFT, which in a few left the potential's cell as it was.", "In our tests the cohesive energies of 22 transition metals missed by 0.4 eV per atom on average, and a compound carries its elements' errors in proportion.", "In our tests the cohesive energies of Th to Cm missed by up to 1 eV per atom.", "The density takes Cm's mass number as 247.", "The formation energy leaves out zero-point energy, which matters with so much hydrogen.", "A label such as H1 counts that element's sites, in the structure's order.", "Our list of phases has no other structure of this formula, so none was compared.", "Nearly all the compounds of Cm from which the hull is built are copies of like elements' compounds, so a missing competing phase is likelier than usual.", "Curium has no stable isotope, so this crystal is radioactive.", "Its gap is called direct or indirect in the zone of the magnetic cell, which is twice as large as the crystal's primitive cell and folds its bands.", "r²SCAN can choose the wrong magnetic order, or give one to a crystal that really has none."], "caution": "Some of these results are doubtful; see the notes after them.", "values": {"formation_energy_eV_per_atom": -0.472, "energy_above_hull_meV_per_atom": 0, "cohesive_energy_eV_per_atom": 3.45, "band_gap_eV": 0.44, "gap_is_direct": false, "least_direct_gap_eV": 0.69, "density_g_per_cm3": 9.88, "volume_Å3_per_atom": 8.68, "magnetic_order": "antiferromagnetic", "kind_of_order_is_decided_in_this_method": true, "net_moment_μB_per_formula_unit": 0.0, "formation_energy_with_spin_orbit_eV_per_atom": -0.465, "band_gap_with_spin_orbit_eV": 0.43, "dimensions_of_bonding": 3, "is_polar": false, "nearest_neighbours_Å": {"Co–H": 1.65, "Cm–H": 2.32}, "neighbours": {"Cm": "13 H at 2.32 to 2.69 Å", "Co": "6 H (4 at 1.65 and 2 at 1.83 Å) [CoH₆ octahedron, uneven bonds, angles 87 to 94°]", "H1": "2 Co at 1.65 Å (180° apart) and 4 Cm at 2.69 Å", "H2": "2 Co at 1.83 Å (176° apart) and 3 Cm (2 at 2.47 and 1 at 2.63 Å)", "H3": "1 Co at 1.65 Å and 3 Cm (2 at 2.32 and 1 at 2.37 Å)"}, "shortest_distances_of_other_pairs_Å": {"Cm–Co": 3.06, "Co–Co": 3.31, "Cm–Cm": 3.66}, "lowest_mixture_of_other_formulas": [{"formula": "CmH3", "space_group": "P-3c1", "share_of_atoms": 0.444, "formation_energy_eV_per_atom": -0.609, "structure_is_by_analogy": true}, {"formula": "CmCoH6", "space_group": "R-3m", "share_of_atoms": 0.444, "formation_energy_eV_per_atom": -0.377, "structure_is_by_analogy": true}, {"formula": "Co", "share_of_atoms": 0.111}], "energy_above_that_mixture_meV_per_atom": -34}, "structure": {"cell": {"a": 3.661, "b": 11.773, "c": 4.834}, "sites": [["Cm", "4c", 0, 0.3673, 0.25], ["Co", "4c", 0, 0.0958, 0.25], ["H", "4a", 0, 0, 0], ["H", "4c", 0, 0.5906, 0.25], ["H", "8f", 0, 0.1932, 0.0046]], "relaxed_in": "r²SCAN", "before_relaxation": {"source": "a guess, made by putting other elements into another crystal's structure, with its cell estimated from like compounds, by learned potentials and a fit to DFT's volumes", "space_group": "Cmcm", "cell": {"a": 3.704, "b": 11.666, "c": 4.82}, "sites": [["Cm", "4c", 0, 0.368, 0.25], ["Co", "4c", 0, 0.0952, 0.25], ["H", "4a", 0, 0, 0], ["H", "4c", 0, 0.5904, 0.25], ["H", "8f", 0, 0.1909, 0.0091]]}}, "notes_on_the_results": {"notes": ["Through its 13 H, Cm shares faces with 4 Cm and 6 Co, edges with 4 Cm and 1 Co, and corners with 6 Cm. Through its 6 H, Co shares faces with 6 Cm, an edge with 1 Cm, and corners with 4 Co (Co–H–Co 176 to 180°).", "The formation energy is relative to antiferromagnetic distorted double hcp Cm, ferromagnetic fcc Co (lower in r²SCAN than its usual form) and H₂ molecules.", "The relaxed crystal is itself among the listed phases, one built by analogy with a form of SmCoH₄.", "In its magnetic order, a distortion strains the crystal by up to 0.2% and shifts atoms by up to 0.01 Å, which is averaged out in the structure that is given. Before that averaging, Co has 6 H (4 at 1.65, 1 at 1.81 and 1 at 1.85 Å).", "Spin–orbit coupling changes the gap by at most a third, and on average narrows the direct gaps by under a third of the least one, so the bands are taken not to be inverted by it.", "Without a U, the gap in r²SCAN of a compound with moments on an open d shell can be several times too narrow."]}, "run_times": {"relaxation_and_ground_state": ["r²SCAN single point, 8 runs (12 atoms, spin-polarised): from 10 s (96 k-points) to 59 s (320 k-points, light settings) on 4 vCPUs, summing to 3.5 min.", "r²SCAN single point, 19 runs (spin-polarised): from 9 s to 63 s (both of those: 24 atoms, 192 k-points, light settings) on 16 vCPUs, summing to 7.8 min.", "r²SCAN relaxation, 5 runs (spin-polarised): from 30 s (12 atoms, 420 k-points, 6 steps) to 2.7 min (24 atoms, 90 k-points, 10 steps) on 16 vCPUs, summing to 6.8 min.", "r²SCAN single point with band energies, 4 runs (24 atoms, spin-polarised): from 8 s (60 k-points, bands at 12 k-points) to 30 s (192 k-points, bands at 21 k-points) on 16 vCPUs, summing to 82 s.", "r²SCAN+SOC single point with band energies, 2 runs (24 atoms, 60 k-points): 54 s (bands at 12 k-points) and 3.3 min (with a search for the band edges over many further k-points) on 16 vCPUs (AMD EPYC).", "Together these used 5.6 vCPU-hours."]}}